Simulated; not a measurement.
{"formula": "Zr4Co4Si7", "space_group": "I4/mmm", "property": "plasma frequency and Fermi velocity", "method": {"name": "r²SCAN", "program": "The DFT code and BoltzTraP2 26.3.1", "known_error": "In our tests on 28 metals, its plasma frequencies missed the measured ones by 13% in the median and were mostly too high, most of all in the magnets Fe and FeSn, at 1.7 and 2.6 times the measured."}, "notes": ["BoltzTraP2 interpolated the bands from 843 irreducible k-points. The sums over the Fermi surface are at 300 K, without spin–orbit coupling. The plasma frequency is Drude's, unscreened. All electrons are taken to have one mean free path λ, which isn't calculated. Correlations that make electrons heavier are left out.", "The remaining notes are on the crystal's structure and ground state.", "r²SCAN puts the magnetic metals Cr, Fe and Co too low in energy beside many of their compounds, so one that has been made can seem unstable, most of all where that element is among its competing phases."], "structure": {"cell": {"a": 12.879, "c": 5.041}, "sites": [["Zr", "8h", 0.3621, 0.3621, 0], ["Zr", "8i", 0.1976, 0, 0], ["Co", "16k", 0.1473, 0.6473, 0.25], ["Si", "4e", 0, 0, 0.249], ["Si", "8h", 0.2116, 0.2116, 0], ["Si", "8i", 0.4082, 0, 0], ["Si", "8j", 0.1952, 0.5, 0]], "relaxed_in": "r²SCAN", "starting_structure": "a calculated one from the Materials Project"}, "values": {"plasma_frequency_eV": 2.09, "rms_fermi_velocity_1e5_m_per_s": 2.44, "resistivity_times_mean_free_path_1e-16_ohm_m2": 31.0, "lowest_plasma_frequency_eV": 1.67, "highest_plasma_frequency_eV": 2.74, "resistivity_times_mean_free_path_along_best_axis_1e-16_ohm_m2": 19.4, "resistivity_times_mean_free_path_along_worst_axis_1e-16_ohm_m2": 44.3}, "ground_state": {"method": "r²SCAN", "program": "dft", "energy_above_hull_meV_per_atom": 10, "magnetic_order": "none"}, "notes_on_the_results": {"notes": ["The plasma frequency is 1.67 eV in the ab plane and 2.74 along c, with a root mean square of 2.09.", "The resistivity times λ is 44.3 × 10⁻¹⁶ Ω m² in the ab plane and 19.4 along c, with a harmonic mean of 31.0."]}, "run_times": {"this_property": ["r²SCAN single point with band energies, 10 runs (30 atoms, 135 k-points): from 18 s (bands at 29 k-points) to 80 s (bands at 357 k-points) on 16 vCPUs (AMD EPYC), summing to 9.4 min.", "BoltzTraP2, band interpolation and Boltzmann transport, 5 runs (30 atoms): from 3 s (12 bands, 150 irreducible k-points) to 9 s (12 bands, 843 irreducible k-points) on 4 vCPUs (AMD EPYC), summing to 24 s.", "Together these used 2.5 vCPU-hours."]}}